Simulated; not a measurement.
{"formula": "NaLa4AuO8", "space_group": "Cmmm", "property": "refractive index and optical absorption", "method": {"name": "r²SCAN by independent particles, moved to HSE06's gap, without excitons, local fields, phonons or spin–orbit coupling", "program": "dft", "known_error": "In our tests on 54 crystals with direct gaps over 1.2 eV, it missed the refractive index measured below the gap by 3% on average, while Abbe numbers were about a quarter too high, and absorption near the edge was often only half the measured."}, "notes": ["If p, d or f levels of Au form a band edge, spin–orbit coupling mixes them, which can brighten a weak or forbidden transition, though not one that parity forbids, and can shrink the spread between polarisations. r²SCAN misplaces the f levels of La, so the transitions from or to them are unreliable.", "If this gap lies between the filled and the empty d levels of Au, excitations within that shell can absorb light far below it.", "The onsets share the error of HSE06's gap. In our one test on a compound with trivalent Cu, Ag or Au, the mixed-valent AgO, HSE06's gap was a few tenths of an eV narrower than the measured one, though it often overstates other metals' gaps between d levels.", "Coordinates of k are in the reciprocal axes of the conventional cell.", "The remaining notes are on the crystal's structure and ground state.", "In our tests on compounds of Rh, Ir, Pd, Pt or Au with oxygen or a halogen, the gap in r²SCAN was typically 30 to 50% narrower than HSE06's, which may itself be too wide."], "structure": {"cell": {"a": 5.859, "b": 12.353, "c": 5.86}, "sites": [["Na", "2a", 0, 0, 0], ["La", "4i", 0, 0.3504, 0], ["La", "4j", 0, 0.1508, 0.5], ["Au", "2c", 0.5, 0, 0.5], ["O", "8m", 0.25, 0.25, 0.2483], ["O", "8o", 0.2598, 0, 0.2603]], "relaxed_in": "r²SCAN", "starting_structure": "a guess, made by putting other elements into another crystal's structure, and relaxing or resizing it with learned potentials"}, "values": {"refractive_index_at_long_wavelengths": 2.05, "electronic_permittivity": 4.21, "refractive_index_at_589_nm": 2.1, "refractive_index_at_589_nm_by_polarisation": {"along a": 2.14, "along b": 2.0, "along c": 2.14}, "birefringence_at_long_wavelengths": 0.125, "birefringence_at_589_nm": 0.139, "abbe_number": 34, "onset_of_direct_absorption_at_1_per_μm_eV": 4.69, "onset_above_band_gap_eV": 0.97, "onset_of_direct_absorption_at_10_per_μm_eV": 5.43, "direct_absorption_at_589_nm_per_μm": 0, "efficiency_of_an_ideal_solar_cell_0.5_μm_thick_by_direct_absorption_percent": 0.0}, "ground_state": {"method": "r²SCAN", "program": "dft", "energy_above_hull_meV_per_atom": 0, "magnetic_order": "none"}, "notes_on_the_results": {"notes": ["Every transition is moved up by 1.26 eV, which makes the least direct gap 3.72 eV, as in HSE06. That is also its band gap.", "The transition across r²SCAN's least direct gap, at the zone-boundary point k = (0.5, 0.5, 0.5), is forbidden or nearly so: its Kane energy 2|p|²/m is under 0.01 eV. The first transition at that point whose mean Kane energy is 1 eV or more lies 2.22 eV higher.", "Direct absorption that is under 1 per μm, but can still matter in a thick piece, begins at the least direct gap of 3.72 eV.", "Some polarisation reaches 1 per μm at 4.59 eV, and at 4.99 eV all of them do, a spread of 0.40 eV. By axis, it is first reached at 4.59 eV along a, 4.99 eV along b and 4.61 eV along c. In between, the strongest absorption falls back to 1.2 per μm, at 4.65 eV.", "Up to 11 eV, the mean ε₂, smoothed by 0.1 eV, has peaks of 5.9 at 7.4 eV, 4.8 at 8.7 eV and 6.4 at 10.7 eV.", "In hindsight, the test on AgO probably shows no error of HSE06's."]}, "run_times": {"this_property": ["HSE06 single point (14 atoms, 48 k-points): 14 s on 16 vCPUs (AMD EPYC).", "r²SCAN single point with independent-particle optics (14 atoms, 96 k-points, 48-point k-mesh for the optics, 153 bands, k·p interpolation between the k-points): 2.9 min on 4 vCPUs (Intel Xeon).", "r²SCAN single point with independent-particle optics (14 atoms, 96 k-points, 1 k-point for the optics, 69 empty bands): 28 s on 4 vCPUs (Intel Xeon).", "Together these used 17 vCPU-minutes."]}}